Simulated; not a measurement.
{"formula": "Hg2ZnTe3", "space_group": "Cc", "property": "point defect", "of": {"defect": "Te on Zn's site"}, "method": {"name": "r²SCAN+rVV10 supercell at one k-point, searched from several starting structures in PBEsol, corrected for its size, and set against HSE06's band edges", "program": "VASP 6.6.1, with our DFT code for the band edges and the permittivity, and pydefect 0.10.1 for the correction", "known_error": "This sort of defect wasn't checked systematically, but donors' levels deeper than 0.1 eV were 0.4 eV from measured ones on average, and anion vacancies' 0.6 eV; formation energies were 0.5 eV off for Schottky and Frenkel pairs, nearly all in halides, and a like calculation of neutral oxygen vacancies was 0.8 eV off."}, "notes": ["The remaining notes are on the crystal's structure and ground state.", "With spin–orbit coupling a gap in r²SCAN+rVV10 is usually too narrow, so it needn't be nearer the real one than the gap without."], "caution": "Some of these results are doubtful; see the notes after them.", "values": {"host_band_gap_eV": 0.66, "stable_charges": [2, 1, 0], "transition_levels": [{"charges": "+2/+1", "above_valence_band_eV": 0.05, "below_conduction_band_eV": 0.61}, {"charges": "+1/0", "above_valence_band_eV": 0.36, "below_conduction_band_eV": 0.3}], "formation_energy_with_fermi_level_at_valence_band_top_eV": {"+2": 1.22, "+1": 1.28, "0": 1.63, "-1": 2.42, "-2": 3.17}, "formation_energy_with_fermi_level_in_mid_gap_eV": 1.61, "growth_for_these_energies": {"favours_the_defect": "most", "chemical_potentials_from_elements_at_0_K_eV": {"Te": 0.0, "Zn": -1.07}, "in_equilibrium_with": ["elemental Te", "solid ZnTe from the Materials Project"]}, "opposite_growth": {"chemical_potentials_from_elements_at_0_K_eV": {"Te": -0.32, "Zn": -0.75}, "in_equilibrium_with": ["elemental Hg", "solid HgTe from the Materials Project", "solid ZnTe from the Materials Project"], "adds_to_formation_energy_eV": 0.64}, "unpaired_electrons": {"+2": 0, "+1": 1, "0": 0}, "capture_of_a_carrier": {"charge_before": 0, "captures": "hole", "zero_phonon_line_eV": 0.36, "relaxation_energy_eV": 0.19, "mean_phonon_energy_meV": 10, "huang_rhys_factor": 18.9, "classical_barrier_to_nonradiative_capture_eV": 0.04, "emission_peak_if_radiative_eV": null, "emission_width_at_300_K_eV": null}}, "structure": {"cell": {"a": 7.79, "b": 13.539, "c": 7.785, "beta": 109.25}, "sites": [["Hg", "4a", 0, 0.0847, 0], ["Hg", "4a", 0.0037, 0.2551, 0.4996], ["Zn", "4a", 0.0009, 0.42, 0.9984], ["Te", "4a", 0.1163, 0.4261, 0.3588], ["Te", "4a", 0.1212, 0.2603, 0.8824], ["Te", "4a", 0.1428, 0.0846, 0.3833]], "relaxed_in": "r²SCAN+rVV10", "starting_structure": "a calculated one from the Alexandria database"}, "ground_state": {"method": "r²SCAN+rVV10", "program": "our DFT code", "energy_above_hull_meV_per_atom": 5, "magnetic_order": "none"}, "notes_on_the_results": {"notes": ["Charges from +4 to −2 were calculated, in a supercell of 48 atoms whose images lie 11.9 Å apart. There, at one mean-value k-point, away from Γ, VASP relaxed 29 defect structures with PBEsol, and then, with r²SCAN+rVV10, the best at each charge that the defect held. A relaxation stops, often at its first step in the second functional, once it is predicted to gain under 4 meV more in the first or 8 meV in the second, and that gain is counted. One that runs out of steps may have up to 50 meV left. The size correction (after Kumagai and Oba) uses a static permittivity of 16.3 to 16.6 by axis, from our DFT code's perturbation theory with r²SCAN. That functional gives this crystal a direct gap of only 0.23 eV, so the permittivity is a rough one, from a coarse k-mesh that avoids the points of high symmetry.", "Aligned by the mean electrostatic potential, HSE06's valence-band top lies 0.21 eV below r²SCAN+rVV10's, and its conduction-band bottom 0.24 eV above r²SCAN+rVV10's, whose gap is 0.20 eV with the supercell's settings. Spin–orbit coupling is left out, and may narrow that gap by up to a few tenths of an eV. Unless it is said below, a deep level stays put while those edges move, so its depth changes by that edge's shift.", "No negative state was found to be stable in the gap (though the crossing (0/−1) lies only 0.13 eV inside the conduction band).", "At a charge of +2, it has 4 Te at 2.88 to 3.04 Å, where Zn had 4 Te at 2.64 Å. At a charge of +1, with one unpaired electron and 62% of the atoms' spin on two Te, it has 4 Te at 2.88 to 3.39 Å, where Zn had 4 Te at 2.64 Å, and lies 1.0 Å off the site. At a charge of 0, it has 4 Te at 2.89 to 3.48 Å, where Zn had 4 Te at 2.64 Å, and lies 1.0 Å off the site.", "At a charge of −2 it or the atoms near it can rearrange, but the best such structure that was found misses being stable by 0.21 eV where it comes nearest: it has 2 Te at 2.79 to 3.12 Å and 1 Hg at 2.82 Å, where Zn had 4 Te at 2.64 Å (of which 2 Te are now 3.50 to 3.73 Å away), and lies 1.7 Å off the site, and one Te atom has moved 1.4 Å away from the defect's site.", "These energies put the crystal 5 meV per atom above its competing phases of other formulas, which is within the functional's error, so it is taken as level with them, which narrows the chemical potentials' range or fixes them.", "At a charge of 0 the defect can capture a hole from the valence-band top, which frees 0.36 eV. The atoms then move, by 7.9 amu^½ Å in mass-weighted distance, and give 0.19 eV to phonons, so the emission peaks at 0.17 eV. Of that relaxation, 0.05 eV is the correction for the cell's size, mostly for the ions' polarisation beyond it. The motion and its forces are only those within the cell. By the forces that set off that motion, the phonons' mean energy is 10 meV, and so the Huang–Rhys factor is 19. That makes the band 0.10 eV wide at half its height in the cold, and 0.23 eV at 300 K. The two states' parabolas cross 0.04 eV up, which is the classical barrier to capture without light. Any error in HSE06's gap passes into these energies. Stiff modes rule the phonons' mean energy, so the Huang–Rhys factor is a lower bound. By these energies so much of what the capture frees goes to phonons that it would hardly give light, so its peak and width are only for information. In our tests in GaN, this method's emission peaks were 0.15 to 0.9 eV too low.", "That near the valence-band top, and at so high a charge, (+2/+1) may not lie in the gap at all, given the error of the correction for the cell's size. Not every starting structure settled in the search for a distortion that traps an electron at a charge of +2, so a lower state at a charge of +1 may have been missed.", "These further numbers aren't settled. At a charge of +1 the search for a trapped electron found one that is bound by 0.33 eV, but its level reached the gap's other edge, where this method can't follow it. The distortion that traps the electron costs 0.25 eV, so that its light would peak at 0.08 eV.", "The level (+2/+1) lies inside r²SCAN's own valence band, and would leave the gap if it moved with that edge to HSE06's. Only the nearest neighbours are listed, so longer bonds may be left out.", "The remaining notes are on the crystal's structure and ground state.", "In r²SCAN+rVV10, a gap as narrow as this crystal's is often half the real one, or less."]}, "run_times": {"this_property": ["Our DFT code, r²SCAN single point, 2 runs (12 atoms): 32 s (3×3×3 k-mesh) and 72 s (108 k-points) on 4 vCPUs (Intel Xeon).", "Our DFT code, r²SCAN single point with band energies, 4 runs (12 atoms): from 21 s (60 k-points, bands at 4 k-points) to 75 s (4×4×4 k-mesh, bands at 94 k-points) on 4 vCPUs, summing to 2.6 min.", "Our DFT code, HSE06 single point (12 atoms, 36 k-points): 1.7 min on 16 vCPUs (AMD EPYC).", "Our DFT code, HSE06 single point with band energies (12 atoms, 36 k-points, bands at 5 k-points): 4.6 min on 16 vCPUs (Intel Xeon).", "Our DFT code, r²SCAN DFPT permittivity and Born charges with their ground state (12 atoms, 3×3×3 k-mesh): 14 min on 4 vCPUs (AMD EPYC 9R45).", "Our DFT code, r²SCAN DFPT Γ-point phonons with their ground state (12 atoms, 3×3×3 k-mesh): 3.7 min on one H100 GPU.", "pydefect, finite-size charge corrections, 37 runs: 2 to 4 s each on 4 vCPUs, summing to 1.7 min.", "Its runs, timed or not, include those on the perfect crystal, and any on an element, but not those behind its hull of competing phases."]}}